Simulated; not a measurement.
{"material": "I4/mcm Mo₅Si₃(101) on Fm-3m LaS(100)", "family": "joints between two conductors", "design": {"substrate": "LaS", "film": "Mo5Si3", "fit": 1}, "method": "One abrupt interface between two stoichiometric slabs in vacuum, at 0 K, with the film strained to the substrate. Indices are on the axes of each space group's standard setting. Each crystal was relaxed beforehand in r²SCAN+rVV10 in VASP. The learned potential PET-MAD ranked its faces and endings, and with D3 chose the arrangement, and but for magnetic metals and some other magnets set the film's thinning and inner displacements and each slab's far face, which DFT holds as they are. r²SCAN+rVV10 in our DFT code (PAW, 480 eV, dipole correction) relaxed up to 6 Å on each side of the interface, and the same atoms of each slab alone, for up to three pairs of endings. The values are those of the pair with the highest work of separation less the cost of its two cuts, which is the potential's less what the bare slabs gain in DFT.", "check_against_measurements": {"summary": "The works were compared with published values for 30 pairs. The 6 pairs of solid elements, whose values rest on estimated surface energies, were 0.27 J/m² off (root mean square), but the 24 of a metal on a carbide, nitride or boride, mostly measured as liquid drops and then raised by 28% (the median by which the solid metals' calculated surface energies exceed their liquids' measured surface tensions), were 1.3 J/m² too high on average, and their differences hardly beat predicting none (1.15 against 1.26 J/m²). The work functions of 41 faces, nearly all of elements, were 0.31 eV off, and 0.11 eV too low on average. Works between other compounds, and the distance, are unchecked. About a fifth of the library was added after this comparison: most of its magnets, ordered alloys and semimetals, every crystal of over 24 atoms, and those with Pr, Nd or a noble gas.", "properties": {"work of separation": {"bar": "missed, with an error in a change of 1.18 J/m², against a bar of 0.45 and 1.44 for predicting no change", "least_change_taken_as_resolved": "1.45 J/m²"}, "contact potential": {"bar": "missed, with an error in a change of 0.41 eV, against a bar of 0.30 and 0.82 for predicting no change", "least_change_taken_as_resolved": "0.45 eV"}}}, "warnings": ["Nothing tests how far the two crystals would react in time, or whether this interface could be grown. Other faces, endings or oxygen contents can give very different values."], "substrate": {"formula": "LaS", "space_group": "Fm-3m", "lattice_lengths_A": [5.866, 5.866, 5.866], "face": "(100)", "cells_in_the_ending": 1, "outer_planes_before_relaxing": "LaS, LaS at 2.9 Å", "on_the_relaxed_bare_face": "each element's outermost atom lies at a depth of 0.0 Å for S and 0.3 Å for La", "bare_work_function_eV": 2.02}, "film": {"formula": "Mo5Si3", "space_group": "I4/mcm", "lattice_lengths_A": [9.634, 9.634, 4.892], "face": "(101)", "cells_in_the_ending": 1, "outer_planes_before_relaxing": "Mo, MoSi at 0.5 Å, Mo₂Si at 0.8 Å, Si at 1.1 Å", "on_the_relaxed_bare_face": "each element's outermost atom lies at a depth of 0.0 Å for Mo and 0.1 Å for Si", "note": "The lattice lengths are the unstrained crystal's, and the bare levels the strained film's.", "bare_work_function_eV": 4.66}, "fit": "3 cells of Mo₅Si₃(101) on 9 of LaS(100), with [010] along [01-3], in 154.8 Å² and 216 atoms; the film is strained by +4.1% and −4.7% in the plane and +0.3% along its normal", "values": {"work_of_separation_J_per_m2": 1.94, "shortest_distance_across_A": 2.5, "contact_potential_eV": 2.64}, "standard_errors": {}, "definitions": {"work_of_separation_J_per_m2": "The energy to part the interface into two relaxed slabs, with the film still strained.", "shortest_distance_across_A": "The shortest distance between an atom of the substrate and one of the film.", "contact_potential_eV": "The film's work function less the substrate's, on the bare faces that join."}, "search": ["the learned potential PET-MAD, with D3's dispersion, relaxed 30 placings of 3 pairs of endings, and has a work of separation of 2.02 J/m² for this one", "LaS ends, before relaxing and in one cell of its face, in LaS, LaS at 2.9 Å", "Mo₅Si₃ ends, before relaxing and in one cell of its face, in Mo, MoSi at 0.5 Å, Mo₂Si at 0.8 Å, Si at 1.1 Å"], "other_endings": ["in the same DFT with Mo₅Si₃ ending in Mo, Mo at 0.7 Å, MoSi at 1.2 Å, Mo₂Si at 1.5 Å, which ranks 0.17 J/m² behind: contact potential +2.27 eV and work of separation 1.94 J/m², with a bare work function of 4.30 eV for Mo₅Si₃ and Mo–La nearest across (its joined cell's furthest atom, of La, moved 0.67 Å)", "in the same DFT with Mo₅Si₃ ending in MoSi, Mo₂Si at 0.4 Å, Si at 0.7 Å, Mo at 1.1 Å, which ranks 0.19 J/m² behind: contact potential +2.41 eV and work of separation 1.90 J/m², with a bare work function of 4.43 eV for Mo₅Si₃ and Mo–S nearest across (its joined cell's furthest atom, of La, moved 0.69 Å)"], "bonding": "shortest distance across 2.50 Å (Mo–S, the film's atom first); contacts within 1.17 times their covalent radii and 0.7 Å of both atoms' shortest: Mo–S 3.2 per nm² at 2.50–2.84 Å, Mo–La 7.8 per nm² at 2.82–3.72 Å, Si–La 7.8 per nm² at 2.98–3.59 Å", "structure": {"cell_A": [[4.148, 8.295, 0.0], [-16.591, 4.148, 0.0], [0.0, 0.0, 38.4]], "symbols": "La S La S La S La S La S La S La S La S La S La S La S La S La S La S La S La S La S La S La S La S La S La S La S La S La S La S La S La S La S La S La S La S La S La S La S La S Mo Si Mo Mo Si Mo Si Mo Mo Si Mo Mo Si Mo Si Mo Mo Si Mo Mo Si Mo Si Mo Mo Si Mo Mo Si Mo Si Mo Mo Si Mo Mo Si Mo Si Mo Mo Si Mo Mo Si Mo Si Mo Mo Si Mo Mo Si Mo Si Mo Mo Si Mo Mo Si Mo Si Mo Mo Si Mo Mo Si Mo Si Mo Mo Si Mo Mo Si Mo Si Mo Mo Si Mo Mo Si Mo Si Mo Mo Si Mo Mo Si Mo Si Mo Mo Si Mo Mo Si Mo Si Mo Mo Si Mo Mo Si Mo Si Mo Mo Si Mo Mo Si Mo Si Mo Mo Si Mo Mo Si Mo Si Mo Mo Si Mo Mo Si Mo Si Mo Mo Si Mo Mo Si Mo Si Mo", "substrate_atoms": 72, "positions_from_the_learned_potential_A": [[-10.37, 6.23, 7.9], [-12.44, 4.15, 7.65], [-12.44, 4.15, 10.7], [-10.37, 6.23, 10.71], [-10.37, 6.21, 13.66], [-12.44, 4.15, 13.72], [-12.31, 4.1, 16.91], [-10.34, 6.16, 16.72], [-10.37, 10.38, 7.9], [-12.44, 8.3, 7.65], [-12.44, 8.3, 10.7], [-10.37, 10.37, 10.71], [-10.37, 10.37, 13.54], [-12.45, 8.26, 13.67], [-12.53, 8.27, 16.67], [-10.41, 10.37, 16.31], [-6.22, 6.23, 7.9], [-8.3, 4.15, 7.65], [-8.3, 4.15, 10.7], [-6.22, 6.23, 10.71], [-6.19, 6.25, 13.64], [-8.27, 4.17, 13.64], [-8.15, 4.21, 16.64], [-6.25, 6.41, 16.54], [-6.22, 10.38, 7.9], [-8.3, 8.3, 7.65], [-8.3, 8.3, 10.7], [-6.22, 10.37, 10.71], [-6.21, 10.38, 13.55], [-8.3, 8.29, 13.68], [-8.46, 8.37, 16.73], [-6.2, 10.39, 16.33], [-2.08, 6.23, 7.9], [-4.15, 4.15, 7.65], [-4.15, 4.15, 10.7], [-2.08, 6.23, 10.71], [-2.08, 6.22, 13.68], [-4.13, 4.17, 13.76], [-4.1, 4.23, 17.22], [-2.15, 6.29, 16.65], [-6.22, 2.08, 7.9], [-4.15, 8.3, 7.65], [-4.15, 8.3, 10.7], [-6.22, 2.08, 10.71], [-6.19, 2.09, 13.57], [-4.12, 8.31, 13.73], [-4.12, 8.43, 16.93], [-6.15, 2.11, 16.35], [-14.52, 6.23, 7.9], [-0.0, 0.01, 7.65], [-0.0, 0.0, 10.7], [-14.52, 6.23, 10.71], [-14.53, 6.2, 13.62], [4.12, 8.3, 13.68], [-12.46, 12.38, 16.72], [-14.48, 6.07, 16.5], [2.07, 6.23, 7.9], [-0.0, 4.15, 7.65], [-0.0, 4.15, 10.7], [2.07, 6.23, 10.71], [2.06, 6.2, 13.57], [-0.02, 4.13, 13.76], [0.06, 4.06, 17.02], [2.06, 6.17, 16.39], [-2.08, 2.08, 7.9], [-0.0, 8.3, 7.65], [-0.0, 8.3, 10.7], [-2.08, 2.08, 10.71], [-2.08, 2.09, 13.68], [0.01, 8.29, 13.7], [0.02, 8.24, 16.76], [-2.08, 2.05, 16.68], [-2.81, 9.14, 30.75], [1.2, 6.33, 30.64], [-5.11, 7.41, 30.37], [-14.63, 8.06, 30.44], [-2.66, 6.61, 30.61], [-0.75, 4.86, 30.09], [-2.43, 3.02, 30.28], [-0.63, 7.9, 29.67], [-3.71, 4.9, 29.04], [-6.23, 1.64, 28.46], [-3.59, 8.04, 28.36], [-6.52, 8.93, 28.29], [-1.74, 6.17, 28.22], [0.84, 5.51, 28.07], [-5.47, 6.51, 27.89], [-1.55, 3.68, 27.47], [-0.86, 8.07, 26.82], [-3.85, 3.84, 26.43], [-3.27, 6.23, 26.16], [-5.55, 8.35, 26.06], [-0.74, 5.59, 26.04], [1.17, 3.72, 25.94], [-3.03, 8.7, 25.68], [1.32, 6.82, 25.31], [-1.77, 3.76, 24.62], [-0.18, 8.8, 24.25], [-1.64, 6.87, 24.03], [-4.57, 7.76, 23.88], [0.3, 5.01, 23.89], [-4.1, 2.98, 23.79], [-3.51, 5.36, 23.49], [-2.36, 9.45, 23.15], [1.09, 6.92, 22.43], [-1.85, 2.68, 21.94], [-1.26, 5.08, 21.87], [-3.62, 7.14, 21.63], [1.31, 4.39, 21.73], [-3.8, 1.23, 21.68], [-1.21, 7.58, 21.58], [-3.65, 4.28, 20.93], [-2.6, 9.58, 20.38], [-4.8, 6.15, 19.66], [0.42, 5.72, 19.84], [-2.29, 6.66, 19.3], [-14.33, 8.14, 19.35], [-4.99, 8.65, 19.72], [-1.61, 4.22, 19.46], [-0.2, 8.26, 19.45], [-9.73, 7.76, 30.75], [-5.72, 4.95, 30.64], [-12.02, 6.03, 30.37], [-4.96, 2.53, 30.44], [-9.57, 5.22, 30.61], [-7.67, 3.48, 30.09], [-5.19, 9.94, 30.28], [-7.55, 6.52, 29.67], [-10.62, 3.51, 29.04], [-8.99, 8.55, 28.46], [-10.5, 6.65, 28.36], [-13.43, 7.55, 28.29], [-8.65, 4.79, 28.22], [-6.08, 4.13, 28.07], [-12.38, 5.12, 27.89], [-8.46, 2.3, 27.47], [-7.77, 6.68, 26.82], [-6.62, 10.75, 26.43], [-10.19, 4.84, 26.16], [-12.46, 6.96, 26.06], [-7.65, 4.21, 26.04], [-5.74, 2.33, 25.94], [-9.95, 7.32, 25.68], [-5.59, 5.44, 25.31], [-8.68, 2.38, 24.62], [-7.09, 7.42, 24.25], [-8.55, 5.5, 23.99], [-11.48, 6.39, 23.85], [-6.64, 3.63, 23.89], [-6.86, 9.9, 23.78], [-10.42, 3.99, 23.5], [-9.27, 8.06, 23.14], [-5.84, 5.54, 22.47], [-4.67, 9.62, 22.12], [-8.21, 3.71, 21.83], [-10.46, 5.78, 21.64], [-5.64, 3.06, 21.74], [-6.56, 8.07, 21.67], [-8.0, 6.14, 21.27], [-10.56, 2.9, 20.91], [-9.41, 8.14, 20.31], [-12.0, 4.83, 19.91], [-6.55, 4.32, 19.79], [-9.45, 5.31, 19.3], [-4.71, 2.46, 19.47], [-11.88, 7.29, 19.53], [-8.57, 2.84, 19.32], [-7.09, 6.86, 18.96], [-0.05, 2.23, 30.75], [-12.63, 3.56, 30.64], [1.81, 8.8, 30.37], [-7.72, 9.44, 30.44], [-12.34, 12.14, 30.61], [-10.43, 10.4, 30.09], [-12.1, 8.56, 30.28], [-14.46, 5.14, 29.67], [-13.39, 10.43, 29.04], [0.69, 3.02, 28.46], [-0.82, 1.12, 28.36], [-3.75, 2.02, 28.29], [-11.42, 11.7, 28.22], [-8.84, 11.04, 28.07], [1.44, 7.89, 27.89], [-11.23, 9.21, 27.47], [-14.68, 5.3, 26.82], [-13.53, 9.37, 26.43], [3.64, 7.61, 26.16], [-2.79, 1.43, 26.06], [-10.42, 11.12, 26.04], [-8.51, 9.25, 25.94], [-0.27, 1.79, 25.68], [-12.5, 4.06, 25.31], [-11.45, 9.29, 24.62], [-14.0, 6.03, 24.25], [-15.46, 4.11, 23.99], [-1.81, 0.88, 23.85], [-9.39, 10.53, 23.89], [-13.76, 8.51, 23.76], [-13.19, 10.9, 23.48], [0.41, 2.52, 23.13], [-12.72, 4.14, 22.47], [-11.54, 8.22, 22.02], [-10.93, 10.61, 21.86], [-0.86, 0.28, 21.61], [-8.38, 9.93, 21.73], [-13.42, 6.71, 21.59], [-14.93, 4.83, 21.46], [-13.32, 9.85, 20.91], [0.26, 2.62, 20.27], [2.17, 7.5, 19.43], [-9.33, 11.17, 19.79], [-11.99, 12.11, 19.52], [-7.42, 9.42, 19.41], [-2.13, 1.76, 19.32], [-11.25, 9.68, 19.31], [-14.29, 5.63, 18.93]], "relaxed_positions_A": [[-10.37, 6.23, 7.9], [-12.44, 4.15, 7.65], [-12.44, 4.15, 10.7], [-10.37, 6.23, 10.71], [-10.37, 6.21, 13.67], [-12.44, 4.15, 13.73], [-12.35, 4.1, 16.9], [-10.34, 6.16, 16.74], [-10.37, 10.38, 7.9], [-12.44, 8.3, 7.65], [-12.44, 8.3, 10.7], [-10.37, 10.37, 10.71], [-10.38, 10.37, 13.53], [-12.45, 8.27, 13.67], [-12.53, 8.29, 16.67], [-10.42, 10.38, 16.29], [-6.22, 6.23, 7.9], [-8.3, 4.15, 7.65], [-8.3, 4.15, 10.7], [-6.22, 6.23, 10.71], [-6.22, 6.25, 13.63], [-8.29, 4.17, 13.65], [-8.19, 4.19, 16.64], [-6.29, 6.38, 16.53], [-6.22, 10.38, 7.9], [-8.3, 8.3, 7.65], [-8.3, 8.3, 10.7], [-6.22, 10.37, 10.71], [-6.22, 10.37, 13.56], [-8.31, 8.3, 13.69], [-8.44, 8.39, 16.76], [-6.22, 10.4, 16.34], [-2.08, 6.23, 7.9], [-4.15, 4.15, 7.65], [-4.15, 4.15, 10.7], [-2.08, 6.23, 10.71], [-2.09, 6.22, 13.66], [-4.14, 4.18, 13.78], [-4.12, 4.23, 17.18], [-2.13, 6.28, 16.65], [-6.22, 2.08, 7.9], [-4.15, 8.3, 7.65], [-4.15, 8.3, 10.7], [-6.22, 2.08, 10.71], [-6.21, 2.1, 13.57], [-4.14, 8.31, 13.72], [-4.15, 8.39, 16.87], [-6.16, 2.12, 16.36], [-14.52, 6.23, 7.9], [-0.0, 0.01, 7.65], [0.0, 0.0, 10.7], [-14.52, 6.23, 10.71], [-14.53, 6.2, 13.62], [4.12, 8.3, 13.68], [-12.5, 12.4, 16.7], [-14.5, 6.09, 16.51], [2.07, 6.23, 7.9], [-0.0, 4.15, 7.65], [0.0, 4.15, 10.7], [2.07, 6.23, 10.71], [2.06, 6.2, 13.55], [-0.02, 4.13, 13.76], [0.06, 4.09, 17.03], [2.03, 6.19, 16.35], [-2.08, 2.08, 7.9], [-0.0, 8.3, 7.65], [0.0, 8.3, 10.7], [-2.08, 2.08, 10.71], [-2.1, 2.09, 13.65], [-0.01, 8.29, 13.67], [-0.0, 8.3, 16.68], [-2.09, 2.07, 16.64], [-2.79, 9.14, 30.82], [1.22, 6.33, 30.72], [-5.08, 7.41, 30.44], [-14.61, 8.06, 30.51], [-2.63, 6.61, 30.68], [-0.73, 4.87, 30.16], [-2.4, 3.03, 30.36], [-0.61, 7.9, 29.74], [-3.69, 4.9, 29.11], [-6.2, 1.64, 28.53], [-3.56, 8.04, 28.43], [-6.5, 8.93, 28.36], [-1.71, 6.18, 28.29], [0.86, 5.51, 28.15], [-5.45, 6.51, 27.96], [-1.53, 3.68, 27.54], [-0.83, 8.07, 26.9], [-3.83, 3.84, 26.5], [-3.25, 6.23, 26.24], [-5.53, 8.35, 26.13], [-0.71, 5.6, 26.11], [1.2, 3.72, 26.02], [-3.01, 8.7, 25.75], [1.35, 6.82, 25.38], [-1.75, 3.76, 24.7], [-0.15, 8.8, 24.33], [-1.63, 6.89, 24.09], [-4.56, 7.76, 23.92], [0.31, 5.02, 23.94], [-4.08, 3.02, 23.86], [-3.49, 5.38, 23.53], [-2.35, 9.43, 23.22], [1.08, 6.96, 22.46], [-1.82, 2.66, 21.95], [-1.26, 5.08, 21.92], [-3.63, 7.13, 21.64], [1.31, 4.38, 21.77], [-3.8, 1.25, 21.75], [-1.22, 7.58, 21.59], [-3.65, 4.29, 21.02], [-2.59, 9.57, 20.41], [-4.75, 6.15, 19.62], [0.43, 5.71, 19.89], [-2.25, 6.64, 19.26], [-14.34, 8.15, 19.38], [-4.97, 8.64, 19.74], [-1.6, 4.21, 19.51], [-0.23, 8.21, 19.49], [-9.7, 7.76, 30.82], [-5.69, 4.95, 30.72], [-12.0, 6.03, 30.44], [-4.93, 2.53, 30.51], [-9.55, 5.23, 30.68], [-7.64, 3.48, 30.16], [-5.17, 9.94, 30.36], [-7.52, 6.52, 29.74], [-10.6, 3.51, 29.11], [-8.97, 8.55, 28.53], [-10.48, 6.65, 28.43], [-13.41, 7.55, 28.36], [-8.63, 4.79, 28.29], [-6.05, 4.13, 28.15], [-12.36, 5.12, 27.96], [-8.44, 2.3, 27.54], [-7.75, 6.68, 26.9], [-6.6, 10.75, 26.5], [-10.16, 4.84, 26.24], [-12.44, 6.96, 26.13], [-7.63, 4.21, 26.11], [-5.72, 2.33, 26.02], [-9.92, 7.32, 25.75], [-5.57, 5.44, 25.38], [-8.66, 2.38, 24.7], [-7.07, 7.42, 24.33], [-8.52, 5.51, 24.04], [-11.47, 6.4, 23.9], [-6.63, 3.63, 23.95], [-6.84, 9.94, 23.84], [-10.4, 4.01, 23.55], [-9.26, 8.06, 23.22], [-5.84, 5.53, 22.49], [-4.66, 9.58, 22.13], [-8.21, 3.68, 21.89], [-10.44, 5.78, 21.66], [-5.63, 3.03, 21.79], [-6.6, 8.06, 21.76], [-8.01, 6.12, 21.32], [-10.56, 2.92, 20.98], [-9.4, 8.12, 20.34], [-12.02, 4.84, 19.95], [-6.51, 4.33, 19.85], [-9.44, 5.34, 19.31], [-4.71, 2.44, 19.49], [-11.89, 7.29, 19.54], [-8.56, 2.86, 19.36], [-7.1, 6.83, 19.0], [-0.03, 2.23, 30.82], [-12.6, 3.56, 30.72], [1.83, 8.8, 30.44], [-7.7, 9.44, 30.51], [-12.31, 12.14, 30.68], [-10.41, 10.4, 30.16], [-12.08, 8.56, 30.36], [-14.43, 5.14, 29.74], [-13.36, 10.43, 29.11], [0.71, 3.02, 28.53], [-0.8, 1.12, 28.43], [-3.73, 2.02, 28.36], [-11.39, 11.71, 28.29], [-8.82, 11.04, 28.15], [1.47, 7.89, 27.96], [-11.2, 9.21, 27.54], [-14.66, 5.3, 26.9], [-13.51, 9.37, 26.5], [3.66, 7.61, 26.24], [-2.76, 1.43, 26.13], [-10.39, 11.13, 26.11], [-8.48, 9.25, 26.02], [-0.24, 1.79, 25.75], [-12.48, 4.06, 25.38], [-11.43, 9.29, 24.7], [-13.98, 6.03, 24.33], [-15.44, 4.1, 24.03], [-1.79, 0.89, 23.89], [-9.38, 10.53, 23.95], [-13.73, 8.53, 23.83], [-13.19, 10.92, 23.52], [0.43, 2.53, 23.2], [-12.72, 4.14, 22.51], [-11.51, 8.18, 22.05], [-10.94, 10.56, 21.93], [-0.85, 0.27, 21.64], [-8.38, 9.92, 21.78], [-13.44, 6.72, 21.63], [-14.93, 4.8, 21.49], [-13.31, 9.83, 21.03], [0.27, 2.6, 20.29], [2.17, 7.5, 19.49], [-9.32, 11.17, 19.86], [-11.98, 12.12, 19.53], [-7.41, 9.4, 19.46], [-2.17, 1.77, 19.38], [-11.28, 9.7, 19.37], [-14.29, 5.65, 18.96]], "largest_force_eV_per_A": 0.074}, "run_times": ["structure search with the learned potential PET-MAD and D3 (216 atoms): 461 s on 16 vCPUs (AMD EPYC).", "r²SCAN+rVV10 relaxation of a slab in our DFT code, 7 runs (72 to 216 atoms): 163 to 1,706 s each on 16 vCPUs (Intel Xeon).", "r²SCAN+rVV10 single point of a slab in our DFT code, 3 runs (216 atoms): 329 to 527 s each on 60 vCPUs (Intel Xeon).", "r²SCAN+rVV10 single point of a slab in our DFT code, 4 runs (72 to 144 atoms): 157 to 281 s each on 16 vCPUs (Intel Xeon)."]}